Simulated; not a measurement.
{"formula": "Mg6PdGa", "space_group": "I4/mmm", "property": "orbital make-up of the electronic states", "method": {"name": "r²SCAN, with Löwdin's projections of the states", "program": "our DFT code", "known_error": "In our tests on 61 crystals, our DFT code and VASP agreed within 0.05 eV on a centre and 1 point on a share nine times in ten, but another choice of orbitals often changes a share by 10 to 60% of itself, and typically moves a centre by 0.1 eV, or by 0.3 for an early metal's d and 0.7 for a metal's p."}, "notes": ["Our DFT code projects the states on free atoms' orbitals, made orthogonal by Löwdin's method, and our own script averages over energy, so counts and shares are approximate.", "A shell's centre is the mean energy of the middle 80% of its filled states, over all its element's atoms, and its marks are the means around their 10% and 90% points. Its count includes its share of the bonds, so a formally empty shell has one too.", "Energies are from the Fermi level, and states are counted down to −12 eV, or −17 for Ga 4s and Ga 4p. A shell may have gaps between its marks, so its centre is a mean and needn't be a level. Weight in a distant band can pull a mark far out, and the centre too.", "Densities of states are of both spins, and are converged to about 5%, except beside narrow peaks and in dips. Those at the Fermi level are averaged over about 0.1 eV, so beside a steep edge they take in its tail."], "caution": "Some of these results are doubtful; see the notes after them.", "structure": {"cell": {"a": 4.603, "c": 14.801}, "sites": [["Mg", "4e", 0, 0, 0.2476], ["Mg", "8g", 0, 0.5, 0.1067], ["Pd", "2a", 0, 0, 0], ["Ga", "2b", 0, 0, 0.5]], "relaxed_in": "r²SCAN", "starting_structure": "a calculated one from the Alexandria database"}, "values": {"filled_shells": {"Pd 4d": {"electrons_per_atom": 9.6, "centre_eV": -3.3, "lower_mark_eV": -4.1, "upper_mark_eV": -2.2}, "Ga 4s": {"electrons_per_atom": 1.7, "centre_eV": -6.42, "lower_mark_eV": -8.5, "upper_mark_eV": -1.6}, "Ga 4p": {"electrons_per_atom": 3.5, "centre_eV": -2.9, "lower_mark_eV": -5.3, "upper_mark_eV": -0.7}}, "states_at_the_fermi_level_per_eV_per_atom": 0.28, "mean_states_per_eV_per_atom_in_ranges_from_the_fermi_level": {"−1.5 to 0 eV": 0.33, "−0.3 to 0 eV": 0.3, "0 to 0.3 eV": 0.28, "0 to 1.5 eV": 0.37}, "shares_at_the_fermi_level_percent": {"Ga 4p": 20, "Pd 4d": 6, "Ga 4s": 4, "the rest": 70}, "states_at_the_fermi_level_per_eV_per_atom_of_its_element": {"Pd 4d": 0.13, "Ga 4s": 0.092, "Ga 4p": 0.46}}, "ground_state": {"method": "r²SCAN", "program": "our DFT code", "energy_above_hull_meV_per_atom": 60, "magnetic_order": "none"}, "notes_on_the_results": {"notes": ["Within 1.5 eV of the Fermi level the density of states, per eV and atom and averaged over about 0.1 eV, is highest (0.44) at +1.20 eV. Within 1.5 eV of the Fermi level it is lowest (0.27) at +0.10 eV.", "The rest of the states lies in shells that aren't named, such as most elements' outer s, or in no orbital, as between the atoms. At the Fermi level it is so large that the named shells are a poor description. Most metals' empty p shells aren't projected on, so their neighbours' counts and shares take in part of that weight."]}, "run_times": {"this_property": ["Our DFT code, r²SCAN single point with density of states (8 atoms, 8×8×8 k-mesh, 15×15×15 k-mesh for the density of states): 9 s on 16 vCPUs (AMD EPYC)."]}}